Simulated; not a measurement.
{"formula": "Pb5ZrTi4O15", "space_group": "Cmm2", "property": "piezoelectric response", "method": {"name": "r²SCAN, from the Berry phases and stresses of strained cells, the Born charges and the vibrations at Γ, at 0 K", "program": "dft", "known_error": "In our tests of r²SCAN on three crystals like wurtzite, d₃₃ was 2 to 20% from the measured one, and a soft crystal's coefficients, or those whose electrons' and atoms' parts largely cancel, can be much further off."}, "notes": ["The coefficients are the independent ones of one domain, in Voigt's notation, with x along a and y in the plane of a and b. e is for a held strain, and d for a free crystal.", "The values leave out spin–orbit coupling.", "The remaining notes are on the crystal's structure and ground state.", "The gap in r²SCAN is typically 20 to 30% too narrow, by our tests."], "structure": {"cell": {"a": 5.526, "b": 27.645, "c": 4.381}, "sites": [["Pb", "2a", 0, 0, 0], ["Pb", "4e", 0, 0.2004, -0.0056], ["Pb", "4e", 0, 0.3974, 0.9962], ["Zr", "2b", 0, 0.5, 0.4433], ["Ti", "4e", 0, 0.1025, 0.4478], ["Ti", "4e", 0, 0.2991, 0.4461], ["O", "2b", 0, 0.5, 0.8924], ["O", "4c", 0.25, 0.25, 0.3507], ["O", "4e", 0, 0.103, 0.8459], ["O", "4e", 0, 0.2997, 0.8443], ["O", "8f", 0.2403, 0.0529, 0.3517], ["O", "8f", 0.2484, 0.3485, 0.3477]], "relaxed_in": "r²SCAN", "starting_structure": "a calculated one from the Materials Project"}, "values": {"largest_longitudinal_e_C_per_m2": 4.22, "largest_longitudinal_d_pC_per_N": 100.0, "largest_shear_d_pC_per_N": 85.3, "size_of_hydrostatic_d_pC_per_N": 62.7, "largest_longitudinal_g_mV_m_per_N": 237, "largest_thickness_coupling_k2_percent": 49.2, "largest_shear_thickness_coupling_k2_percent": 29.4, "largest_clamped_film_e31f_C_per_m2": 3.07, "largest_harvesting_figure_GPa": 21.2, "e_C_per_m2": {"e15": 3.8, "e24": 3.66, "e31": 1.29, "e32": 1.28, "e33": 3.05}, "d_pC_per_N": {"d15": 75.7, "d24": 72.3, "d31": -18.7, "d32": -18.5, "d33": 100.0}, "elastic_constants_GPa": {"C11": 260, "C12": 66.0, "C13": 73.7, "C22": 262, "C23": 73.7, "C33": 57.9, "C44": 50.6, "C55": 50.3, "C66": 66.3}}, "ground_state": {"method": "r²SCAN", "program": "dft", "energy_above_hull_meV_per_atom": 10, "magnetic_order": "none"}, "notes_on_the_results": {"notes": ["The longitudinal e is largest in size along (x, y, z) = (0.70, 0.00, 0.71), at +4.22 C/m². Of that, −0.11 comes from the electrons with the atoms held, and +4.33 from the atoms' shifts.", "A plate's most nearly longitudinal thickness vibration has a coupling k² of up to 49.2%, with the plate's normal along c. Along it, the static permittivity with the cell held is 18.7, and the stiffness against stretching is 58 GPa. A shear thickness vibration's k² is up to 29.4%, with the normal along b. Its motion is along (x, y, z) = (0.00, 0.00, 1.00), with an e of 3.66 C/m² in size and a stiffness at zero field of 50.6 GPa. The static permittivity along that normal is 71.8.", "In a film that its substrate holds in the plane, the transverse coefficient e₃₁,f, which is the charge on its faces for a stretch in the plane, is up to 3.07 C/m² in size, with the film's normal along (x, y, z) = (0.50, 0.00, 0.87). With that normal, e₃₁,f is −3.07 C/m² for a stretch along (x, y, z) = (0.00, 1.00, 0.00), against −1.83 for one across that. Of the −3.07, +1.59 comes from the electrons with the atoms held, and −4.66 from the atoms' shifts. The harvesting figure e₃₁,f²/ε is up to 21.2 GPa, with the normal along (x, y, z) = (0.00, 0.32, 0.95), where e₃₁,f is 2.88 C/m² in size and the film's relative permittivity is 44.0.", "In size, the largest longitudinal d is 100 pC/N, along c. The largest voltage coefficient g of a plate with electrodes on its faces, which is d over the free crystal's permittivity, both along its normal, is 237 mV m/N, along c. The largest shear coefficient of any cut is 85.3 pC/N in size, with the field along (x, y, z) = (0.79, 0.00, 0.61), and the shear in a plane that contains the field. The hydrostatic coefficient, which is the polarisation that an equal pressure on all sides gives, is 62.7 pC/N in size. For a field along the polar axis, in whichever sense gives the larger result, the least of the three principal strain coefficients is −18.7 pC/N."]}, "run_times": {"this_property": ["r²SCAN DFPT Γ-point phonons, permittivity and Born charges with their ground state (25 atoms, 30 k-points, further k-points of its own for the field's response): 2.4 min on 16 vCPUs (AMD EPYC).", "r²SCAN DFPT Γ-point phonons with their ground state (25 atoms, 100 k-points): 3.1 min on 16 vCPUs (AMD EPYC).", "r²SCAN single point with Berry-phase polarisation, 7 runs (25 atoms, 150 k-points): 66 s to 2.2 min each on 16 vCPUs (AMD EPYC), summing to 12 min.", "Together these used 4.6 vCPU-hours."]}}